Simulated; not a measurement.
{"formula": "CsI", "space_group": "Pm-3m", "property": "sound speeds, the Debye temperature, and rough estimates of the thermal conductivity", "method": {"name": "Christoffel's equation for sound, starting from the crystal as relaxed in revTPSS", "program": "VASP 6.6.1", "run_in": "revTPSS", "by_quantity": ["Debye temperature, longitudinal speed of sound, transverse speed of sound: revTPSS, from the elastic constants"], "in_general": "The elastic constants, from strained cells in the ground state's own method, give the speeds and the Debye temperature. Cahill's model gives the conductivity of a glass, and Slack's formula a rough one for the crystal, with no scattering calculated and the anharmonicity guessed from Poisson's ratio. In our test on 51 measured crystals, with r²SCAN's elastic constants, Slack's was typically off by a factor of 2.6, either way. The ground state's own program gives the stresses. Our own scripts fit the elastic constants to them, and apply the published formulas."}, "structure": {"cell": {"a": 4.613}, "sites": [["Cs", "1a", 0, 0, 0], ["I", "1b", 0.5, 0.5, 0.5]], "relaxed_in": "revTPSS", "starting_structure": "a measured one from the Crystallography Open Database"}, "values": {"longitudinal_sound_speed_of_a_polycrystal_in_km/s": 2.1, "shear_sound_speed_of_a_polycrystal_in_km/s": 1.25, "Debye_mean_of_the_sound_speeds_in_km/s": 1.38, "highest_sound_speed_in_any_direction_in_km/s": 2.23, "lowest_sound_speed_in_any_direction_in_km/s": 1.15, "acoustic_impedance_of_a_polycrystal_in_MRayl": 9.2, "Debye_temperature_from_the_elastic_constants_in_K": 112, "least_lattice_thermal_conductivity_at_300_K_by_Cahill's_model_in_W/(m_K)": 0.19, "lattice_thermal_conductivity_at_300_K_by_Slack's_formula_in_W/(m_K)": 2.3}, "notes_on_the_results": {"notes": ["Sound, from the elastic constants by VASP's revTPSS: in a polycrystal 2.10 km/s lengthwise and 1.25 in shear, from a bulk modulus of 10.3 GPa, a shear modulus of 6.9 GPa and a density of 4.40 g/cm³. Its acoustic impedance is 9.2 MRayl.", "The three waves' speeds in km/s are 2.23, 1.15 and 1.15 along a. Over all directions they range from 1.15 to 2.23.", "Debye temperature: 112 K, from a mean speed of 1.38 km/s, which is over the single crystal's directions and weights the slowest waves most.", "Cahill's model gives 0.19 W/(m K) at 300 K for the conductivity that its lattice would have as a glass, which is roughly the least that it could have.", "Slack's formula gives 2.3 W/(m K) at 300 K, for 2 atoms in the primitive cell and a Grüneisen parameter of 1.39, which is only guessed from Poisson's ratio, 0.23. No scattering of phonons was calculated."]}, "run_times": {"this_calculation": ["The learned potential PET-OMat, finite-difference Hessian to precondition DFT's relaxation, 2 runs (2 atoms): 1 s each on 4 vCPUs (AMD EPYC).", "VASP, revTPSS relaxation in a fixed cell for the elastic constants, 2 runs (2 atoms, 256 k-points, 1 step): 32 to 34 s each on 4 vCPUs (Intel Xeon).", "Together these used 4.5 vCPU-minutes."]}}